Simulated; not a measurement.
{"material": "amorphous B₅₂C₃₈N₁₀ at 2.964 g/cm³", "family": "covalent amorphous films", "design": {"base": "B", "second": "C", "second_percent": 38, "third": "N", "third_percent": 10, "fourth": null, "fourth_percent": 0, "packing": 98}, "nominal_atomic_percent": {"B": 52.0, "C": 38.0, "N": 10.0}, "method": "One cell of this glass, which learned potentials quenched from the melt and DFT then relaxed. One cell's values scatter about the glass's. Springs hindered gas molecules from forming while it was hot, and where there is Si they also hinder any O from bonding to C or H. The density is an input. So fast a quench leaves far more dangling bonds than a real film has, and the composition may really crystallise or unmix. VASP then calculated the cells in r²SCAN+rVV10 at one k-point, without spin. A cell counts as relaxed if no force is over 0.15 eV/Å. A learned potential proposes how the ions follow a strain or a field, and directions in which it slides are pinned. That can leave one cell's modulus a fifth too high. The moduli are Voigt's averages, an upper bound. Neighbours are counted within 0.4 Å of the sum of their covalent radii but not across four-membered rings, and their means are over the atoms other than hydrogen. The mean bond length averages each kind of bond's median, and leaves out bonds to hydrogen. The formation energy is from the elements' crystals and molecules, whose runs had their own cutoff and k-meshes, with no correction. The electrons' responses are plain r²SCAN's. The spectrum is of independent electrons on a finer mesh, with the empty bands raised by HSE06's shift. The index is at 633 nm, from ε∞ in a finite field, with that spectrum's dispersion. A defect's absorption can pull a cell's index below √ε∞.", "check_against_measurements": {"summary": "Against measurements on deposited films, at their measured densities, this method's mean error, and its root-mean-square error in a change, were: Young's modulus 15% high and 31% (9 cases, and 4 with no value); index 31% high and 76% (10 cases, and 7 with no value); dielectric constant κ 4% low and 23% (13 cases, and 1 with no value). Over amorphous materials of all sorts, they were 1% high and 2% for 50 bond lengths, and 1% high and 13% for 53 coordination numbers. The index did no better than predicting no change. No formation energy or thermal conductivity was compared.", "properties": {"Young's modulus": {"bar": "missed, with an error in a change of 31%, against a bar of 22% and 143% for predicting no change", "least_change_taken_as_resolved": "37%"}, "dielectric constant κ": {"bar": "missed, with an error in a change of 23%, against a bar of 15% and 40% for predicting no change", "least_change_taken_as_resolved": "27%"}, "mean bond length": {"bar": "missed, with an error in a change of 2.7% among films, against a bar of 2% and 22% for predicting no change", "least_change_taken_as_resolved": "4%"}, "mean coordination number": {"bar": "missed, with an error in a change of 13% (15% among films), against a bar of 10% and 69% for predicting no change", "least_change_taken_as_resolved": "17%"}}, "failed": {"refractive index": "an error in a change of 76%, against a bar of 3.5% and 18% for predicting no change"}}, "atoms_in_the_cell": {"B": 52, "C": 38, "N": 10}, "density_g_per_cm3": 2.964, "youngs_modulus_gpa": 543.8, "mean_coordination": 4.5, "mean_bond_length_angstrom": 1.616, "formation_energy_ev_per_atom": 0.161, "pressure_gpa": 18.086, "bulk_modulus_gpa": 330.483, "shear_modulus_gpa": 221.823, "failures": [], "structure_from_the_learned_potential": {"cubic_cell_side_angstrom": 8.658, "positions_angstrom": {"B": [[6.448, 0.867, 8.656], [1.724, 1.886, 8.599], [6.017, 0.31, 1.93], [1.765, 2.455, 3.506], [0.962, 5.882, 6.91], [8.218, 0.883, 8.513], [1.483, 3.562, 5.831], [6.215, 4.188, 7.74], [4.004, 4.843, 0.537], [2.451, 8.189, 6.708], [2.436, 6.35, 7.416], [3.966, 5.197, 2.874], [8.464, 0.629, 3.784], [0.488, 6.977, 5.532], [3.427, 8.075, 0.334], [1.155, 6.5, 8.46], [0.495, 3.386, 1.964], [6.508, 5.443, 6.735], [8.095, 5.537, 6.212], [3.976, 7.243, 1.693], [0.322, 5.882, 3.617], [8.004, 7.21, 1.322], [2.504, 3.297, 0.512], [0.883, 4.139, 3.401], [8.635, 8.587, 5.394], [5.311, 5.764, 4.75], [6.02, 7.661, 5.526], [6.995, 5.583, 8.298], [6.378, 3.716, 6.075], [3.773, 7.53, 3.438], [5.545, 3.947, 3.284], [0.128, 2.864, 6.742], [7.534, 1.129, 1.364], [3.928, 1.34, 7.854], [3.563, 3.913, 7.09], [6.018, 1.819, 3.649], [6.563, 7.527, 3.101], [8.172, 2.674, 4.596], [1.579, 1.937, 6.783], [2.699, 5.592, 4.858], [5.848, 6.073, 1.697], [0.307, 7.961, 8.516], [2.201, 0.53, 4.63], [0.217, 0.026, 1.381], [8.088, 4.82, 2.58], [6.857, 1.284, 5.843], [7.369, 8.399, 7.608], [4.121, 1.372, 3.497], [4.924, 2.696, 5.736], [4.624, 2.025, 0.989], [4.605, 6.324, 7.328], [1.713, 6.238, 2.356]], "C": [[2.92, 4.196, 5.676], [4.017, 0.012, 6.854], [5.206, 3.147, 7.284], [7.256, 3.788, 1.445], [6.083, 7.923, 8.429], [4.014, 3.72, 2.681], [2.275, 1.116, 1.05], [2.526, 7.587, 2.284], [6.657, 6.703, 4.351], [7.669, 8.532, 2.473], [6.53, 4.698, 2.367], [3.683, 0.117, 4.352], [7.53, 2.628, 5.971], [1.164, 4.094, 0.708], [0.104, 6.093, 2.006], [7.443, 2.238, 3.406], [5.512, 1.383, 5.126], [5.35, 1.926, 8.212], [4.755, 0.09, 5.46], [7.449, 4.149, 0.055], [0.153, 3.78, 8.23], [5.374, 4.081, 4.802], [4.676, 7.712, 7.953], [1.682, 0.247, 2.079], [3.799, 3.331, 4.955], [2.086, 7.748, 8.214], [3.37, 2.758, 3.617], [6.684, 6.784, 0.538], [5.268, 7.663, 2.378], [2.022, 6.634, 5.863], [3.898, 3.435, 1.207], [7.979, 6.164, 4.764], [1.207, 5.573, 1.026], [0.362, 2.11, 8.054], [0.461, 4.43, 6.791], [2.837, 2.525, 7.666], [7.804, 2.512, 2.004], [1.332, 0.93, 3.399]], "N": [[1.535, 0.611, 5.997], [1.74, 5.342, 3.61], [3.975, 6.11, 4.038], [0.874, 3.193, 4.522], [5.443, 6.311, 6.162], [3.614, 5.314, 7.822], [3.569, 0.868, 0.669], [5.208, 1.459, 2.43], [4.254, 5.808, 1.566], [7.238, 8.579, 6.165]]}}, "structure_relaxed_by_dft": {"cubic_cell_side_angstrom": 8.658, "positions_angstrom": {"B": [[6.439, 0.886, 0.026], [1.715, 1.89, 8.611], [6.01, 0.347, 1.871], [1.72, 2.484, 3.442], [0.985, 5.826, 6.894], [8.221, 0.87, 8.522], [1.514, 3.544, 5.841], [6.262, 4.141, 7.701], [4.004, 4.877, 0.535], [2.441, 8.154, 6.672], [2.423, 6.346, 7.462], [3.935, 5.235, 2.862], [8.433, 0.615, 3.779], [0.496, 6.944, 5.542], [3.398, 8.09, 0.337], [1.107, 6.473, 8.469], [0.561, 3.354, 1.996], [6.504, 5.425, 6.735], [8.09, 5.536, 6.228], [3.985, 7.265, 1.682], [0.34, 5.913, 3.644], [8.0, 7.197, 1.354], [2.541, 3.327, 0.422], [0.924, 4.138, 3.43], [8.578, 8.545, 5.357], [5.307, 5.754, 4.748], [5.989, 7.633, 5.522], [7.043, 5.605, 8.279], [6.364, 3.708, 6.032], [3.808, 7.555, 3.423], [5.53, 3.967, 3.268], [0.103, 2.869, 6.734], [7.551, 1.147, 1.368], [3.939, 1.311, 7.788], [3.589, 3.934, 7.089], [6.033, 1.812, 3.669], [6.575, 7.495, 3.07], [8.174, 2.687, 4.596], [1.567, 1.915, 6.783], [2.715, 5.589, 4.864], [5.871, 6.079, 1.708], [0.355, 7.944, 8.503], [2.18, 0.537, 4.62], [0.217, 0.025, 1.386], [8.093, 4.832, 2.642], [6.847, 1.265, 5.833], [7.339, 8.399, 7.608], [4.059, 1.391, 3.422], [4.893, 2.648, 5.715], [4.638, 2.067, 0.993], [4.588, 6.342, 7.331], [1.733, 6.246, 2.332]], "C": [[2.935, 4.193, 5.663], [3.997, 8.656, 6.821], [5.195, 3.167, 7.297], [7.213, 3.771, 1.45], [6.071, 7.933, 8.438], [3.97, 3.765, 2.658], [2.29, 1.091, 1.048], [2.528, 7.6, 2.262], [6.643, 6.687, 4.331], [7.662, 8.527, 2.468], [6.525, 4.703, 2.358], [3.652, 0.145, 4.322], [7.517, 2.613, 5.961], [1.176, 4.076, 0.726], [0.105, 6.092, 2.042], [7.452, 2.215, 3.411], [5.525, 1.353, 5.122], [5.33, 1.924, 8.18], [4.741, 0.066, 5.426], [7.467, 4.16, 0.069], [0.163, 3.772, 8.258], [5.385, 4.033, 4.772], [4.67, 7.71, 7.967], [1.68, 0.241, 2.086], [3.778, 3.271, 4.933], [2.066, 7.758, 8.207], [3.338, 2.764, 3.568], [6.691, 6.77, 0.543], [5.258, 7.717, 2.386], [2.038, 6.628, 5.894], [3.915, 3.479, 1.182], [7.931, 6.091, 4.757], [1.223, 5.549, 1.045], [0.359, 2.109, 8.057], [0.472, 4.409, 6.824], [2.841, 2.5, 7.646], [7.792, 2.526, 2.002], [1.303, 0.929, 3.408]], "N": [[1.522, 0.604, 5.986], [1.74, 5.369, 3.638], [3.979, 6.126, 4.038], [0.878, 3.195, 4.542], [5.417, 6.295, 6.169], [3.605, 5.331, 7.827], [3.591, 0.866, 0.68], [5.191, 1.505, 2.437], [4.287, 5.838, 1.56], [7.204, 8.539, 6.17]]}}, "run_times": ["melt and quenches on learned NEPs in LAMMPS, and an anneal on PET-MAD-S 1.6, 6 runs (100 atoms): 5,242 to 8,051 s each on 4 vCPUs (AMD EPYC).", "r²SCAN+rVV10 relaxation in VASP, 6 runs (100 atoms): 359 to 1,328 s each on 16 vCPUs (AMD EPYC, Intel Xeon).", "r²SCAN response to a field in VASP, 4 runs (100 atoms): 748 to 1,173 s each on 16 vCPUs (AMD EPYC).", "r²SCAN+rVV10 force constants in VASP, 4 runs (100 atoms): 260 to 671 s each on 16 vCPUs (AMD EPYC, Intel Xeon).", "r²SCAN+rVV10 elastic constants in VASP, 5 runs (100 atoms): 469 to 973 s each on 16 vCPUs (AMD EPYC, Intel Xeon).", "HSE06 levels in VASP, 4 runs (100 atoms): 47 to 132 s each on 16 vCPUs (AMD EPYC, Intel Xeon).", "r²SCAN optical spectrum in VASP, 4 runs (100 atoms): 125 to 212 s each on 16 vCPUs (AMD EPYC, Intel Xeon).", "r²SCAN+rVV10 elastic constants in VASP, with no result: 362 s on 16 vCPUs (Intel Xeon)."]}